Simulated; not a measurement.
{"pair": "H–Si", "atomic_numbers": [1, 14], "series": ["Short-range repulsion between H and another atom", "Short-range repulsion between Si and another atom"], "about": "The energy of two neutral atoms as they're pushed together, over that of the separate atoms in the same method. It sets how an ion scatters and slows in plasma etching, sputtering and implantation. Each value is that of the lowest electronic state found with the nuclei at rest. A real collision can be too fast to stay in that state, and can eject electrons, and in a solid the neighbours change the last few eV.", "method": "All-electron calculations in PySCF, spin-unrestricted, with scalar relativity (spin-free X2C), Gaussian nuclei, density fitting and no spin–orbit coupling. The basis is Dyall's uncontracted all-electron triple-zeta one, to which we added even-tempered diffuse functions, and d and f functions in its gaps. It has no counterpoise correction. Of the functionals, r²SCAN is the main one, and only ωB97M-V has a term for dispersion.", "search": "At each distance r²SCAN searched the spins and the numbers of filled σ, π, δ and φ orbitals, in the like double-zeta basis, with real orbitals and the symmetry C2v. It moved one electron at a time, tried the neighbouring distances' configurations and orbitals, and tried opposite spins on the two atoms. The other methods ranked up to twelve of its configurations within 2 eV of its lowest, in that basis. Its own lowest few and each of theirs were then run in the triple-zeta basis, where each method gives its lowest. They all start from r²SCAN's orbitals, so they can miss a state that it puts higher or lacks, as where Hartree–Fock would part the two spins further, or slide into another of the same symmetry. No solution's stability was tested, so one may be a saddle point, and too high. For each free atom, up to eight within 2 eV were run in every method. A d-block atom was also run from every high-spin filling of its s and d orbitals, and of their hybrids. Under about 100 eV, Hartree–Fock then made a like search of its own for the pair, and gives the lower of its two results. MP2 and CCSD(T) weren't run on that search's states.", "correlated_methods": "CCSD(T) is unrestricted MP2 in the triple-zeta basis, plus the difference between CCSD(T) and MP2 in the double-zeta one, without its highest empty orbitals. For the pair it's the lowest over the configurations that are lowest in r²SCAN, ωB97M-V or MP2. A run with an amplitude over 0.6 has broken down, and isn't counted, for the pair or for an atom. CCSD(T) also needs the same Hartree–Fock determinant in both bases. So under 100 eV it isn't given where a jump in the difference between their MP2 correlation energies suggests otherwise, as at about 0.2% of points. MP2 and CCSD(T) correlate all 15 electrons.", "formulas": "ZBL, Kr–C and Molière aren't calculations of this pair. They're the general screened Coulomb formulas that simulators of sputtering and implantation use, with the last two on Firsov's screening length, as in SDTrimSP's manual (Mutzke et al., report IPP 2019-02).", "numerical_checks": "A sample of 89 pairs was searched again, about twice as widely. Atoms with open d shells are the hardest to search, and there is one such atom in 39 of those pairs, and two in 14. Of the sample's 1845 distances, the second search was over 0.05 eV lower at 5 (at worst by 0.08 eV, for Mg–La at 2.2 Å, or 4% of its energy of 2.11 eV), and the first at 4 (at worst by 0.12 eV, for Br–Zr at 2 Å, or 7.1% of its energy of -1.67 eV). At 24 test geometries of 12 pairs, a much finer grid, exact integrals on the same density, and dropping fewer nearly dependent functions each moved r²SCAN's repulsion by at most 0.004 eV, and at most 0.7%.", "lab_check": "This sort of pair hasn't been checked against measurements, which we have only for pairs of noble gases. Pairs of noble gases missed our check against 26 curves of 14 pairs, which were fitted to the scattering of fast beams between 1954 and 1974, and mostly come from one review (Leonas, Sov. Phys. Usp. 15, 266 (1973)). At the middles of those curves, from 0.4 to 78 eV, r²SCAN's closest approach is off by a mean 5.4% (the mark was 5%, the signed mean is +3.7% and the worst 13%), CCSD(T)'s by 5.4% and the ZBL formula's by 9.7%. In its changes between pairs, of a mean 0.61 Å, r²SCAN is off by 21% (the mark was a third), with the right sign in 219 of the 222 over 0.1 Å.", "free_atoms_in_r²SCAN": {"H": {"spin": 1, "highest_filled_level_eV": -8.03}, "Si": {"spin": 2, "highest_filled_level_eV": -4.9}}, "energies_eV": [{"distance_Å": 0.05, "r²SCAN": 2938.9, "LDA": 2939.7, "PBE0": 2939.2, "ωB97M-V": 2939.3, "Hartree–Fock": 2940.0, "MP2": 2939.0, "CCSD(T)": 2939.1, "ZBL": 2931.1, "Kr–C": 3043.4, "Molière": 2900.3}, {"distance_Å": 0.07, "r²SCAN": 1894.2, "LDA": 1894.6, "PBE0": 1894.5, "ωB97M-V": 1894.7, "Hartree–Fock": 1895.4, "MP2": 1894.4, "CCSD(T)": 1894.4, "ZBL": 1875.0, "Kr–C": 1962.2, "Molière": 1866.1}, {"distance_Å": 0.1, "r²SCAN": 1144.9, "LDA": 1145.0, "PBE0": 1145.1, "ωB97M-V": 1145.4, "Hartree–Fock": 1145.9, "MP2": 1145.0, "CCSD(T)": 1145.1, "ZBL": 1127.0, "Kr–C": 1189.2, "Molière": 1132.5}, {"distance_Å": 0.125, "r²SCAN": 811.5, "LDA": 811.7, "PBE0": 811.7, "ωB97M-V": 811.9, "Hartree–Fock": 812.4, "MP2": 811.6, "CCSD(T)": 811.6, "ZBL": 801.4, "Kr–C": 850.4, "Molière": 811.4}, {"distance_Å": 0.15, "r²SCAN": 599.9, "LDA": 600.1, "PBE0": 600.1, "ωB97M-V": 600.2, "Hartree–Fock": 600.7, "MP2": 599.9, "CCSD(T)": 599.9, "ZBL": 597.5, "Kr–C": 637.4, "Molière": 609.2}, {"distance_Å": 0.2, "r²SCAN": 358.0, "LDA": 358.1, "PBE0": 358.1, "ωB97M-V": 358.2, "Hartree–Fock": 358.7, "MP2": 357.9, "CCSD(T)": 357.9, "ZBL": 363.8, "Kr–C": 392.9, "Molière": 376.4}, {"distance_Å": 0.25, "r²SCAN": 233.5, "LDA": 233.5, "PBE0": 233.6, "ωB97M-V": 233.6, "Hartree–Fock": 234.2, "MP2": 233.4, "CCSD(T)": 233.4, "ZBL": 239.6, "Kr–C": 262.8, "Molière": 252.4}, {"distance_Å": 0.3, "r²SCAN": 163.2, "LDA": 163.0, "PBE0": 163.3, "ωB97M-V": 163.3, "Hartree–Fock": 164.0, "MP2": 163.1, "CCSD(T)": 163.1, "ZBL": 166.0, "Kr–C": 185.4, "Molière": 179.0}, {"distance_Å": 0.35, "r²SCAN": 120.2, "LDA": 119.9, "PBE0": 120.3, "ωB97M-V": 120.4, "Hartree–Fock": 121.1, "MP2": 120.2, "CCSD(T)": 120.2, "ZBL": 119.4, "Kr–C": 135.9, "Molière": 132.3}, {"distance_Å": 0.4, "r²SCAN": 91.91, "LDA": 91.44, "PBE0": 92.0, "ωB97M-V": 92.09, "Hartree–Fock": 92.86, "MP2": 91.99, "CCSD(T)": 91.98, "ZBL": 88.28, "Kr–C": 102.4, "Molière": 101.0}, {"distance_Å": 0.45, "r²SCAN": 71.78, "LDA": 71.27, "PBE0": 71.89, "ωB97M-V": 71.99, "Hartree–Fock": 72.78, "MP2": 71.93, "CCSD(T)": 71.93, "ZBL": 66.77, "Kr–C": 78.86, "Molière": 79.05}, {"distance_Å": 0.5, "r²SCAN": 56.58, "LDA": 56.1, "PBE0": 56.73, "ωB97M-V": 56.62, "Hartree–Fock": 57.58, "MP2": 56.81, "CCSD(T)": 56.75, "ZBL": 51.45, "Kr–C": 61.8, "Molière": 63.14}, {"distance_Å": 0.6, "r²SCAN": 34.9, "LDA": 34.28, "PBE0": 34.92, "ωB97M-V": 34.68, "Hartree–Fock": 35.98, "MP2": 35.0, "CCSD(T)": 34.82, "ZBL": 31.96, "Kr–C": 39.53, "Molière": 42.18}, {"distance_Å": 0.7, "r²SCAN": 20.71, "LDA": 20.24, "PBE0": 20.75, "ωB97M-V": 20.49, "Hartree–Fock": 21.8, "MP2": 20.79, "CCSD(T)": 20.62, "ZBL": 20.81, "Kr–C": 26.36, "Molière": 29.45}, {"distance_Å": 0.8, "r²SCAN": 11.53, "LDA": 11.16, "PBE0": 11.59, "ωB97M-V": 11.33, "Hartree–Fock": 12.51, "MP2": 11.6, "CCSD(T)": 11.43, "ZBL": 14.06, "Kr–C": 18.16, "Molière": 21.2}, {"distance_Å": 0.9, "r²SCAN": 5.651, "LDA": 5.331, "PBE0": 5.712, "ωB97M-V": 5.459, "Hartree–Fock": 6.553, "MP2": 5.712, "CCSD(T)": 5.552, "ZBL": 9.775, "Kr–C": 12.84, "Molière": 15.6}, {"distance_Å": 1.0, "r²SCAN": 1.925, "LDA": 1.633, "PBE0": 1.986, "ωB97M-V": 1.751, "Hartree–Fock": 2.779, "MP2": 1.991, "CCSD(T)": 1.834, "ZBL": 6.954, "Kr–C": 9.274, "Molière": 11.66}, {"distance_Å": 1.1, "r²SCAN": -0.393, "LDA": -0.679, "PBE0": -0.336, "ωB97M-V": -0.55, "Hartree–Fock": 0.434, "MP2": -0.315, "CCSD(T)": -0.473, "ZBL": 5.041, "Kr–C": 6.822, "Molière": 8.821}, {"distance_Å": 1.2, "r²SCAN": -1.79, "LDA": -2.083, "PBE0": -1.739, "ωB97M-V": -1.93, "Hartree–Fock": -0.975, "MP2": -1.696, "CCSD(T)": -1.857, "ZBL": 3.711, "Kr–C": 5.097, "Molière": 6.738}], "closest_approach": {"about": "The turning point of a head-on collision with that energy in the centre-of-mass frame, by interpolating each method's energies.", "values": [{"energy_eV": 1, "distance_Å": {"r²SCAN": 1.034, "LDA": 1.023, "PBE0": 1.037, "ωB97M-V": 1.028, "Hartree–Fock": 1.071, "MP2": 1.037, "CCSD(T)": 1.031, "ZBL": 1.68, "Kr–C": 1.842, "Molière": 1.978}, "formulas'_errors_in_%_of_r²SCAN's_distance": {"ZBL": 62.4, "Kr–C": 78.1, "Molière": 91.2}, "of_the_methods_but_Hartree–Fock": {"spread_in_%_of_r²SCAN's_distance": 1.4, "against_ZBL": "all stop the atoms closer together"}}, {"energy_eV": 3, "distance_Å": {"r²SCAN": 0.966, "LDA": 0.957, "PBE0": 0.968, "ωB97M-V": 0.961, "Hartree–Fock": 0.993, "MP2": 0.968, "CCSD(T)": 0.963, "ZBL": 1.272, "Kr–C": 1.394, "Molière": 1.517}, "formulas'_errors_in_%_of_r²SCAN's_distance": {"ZBL": 31.7, "Kr–C": 44.3, "Molière": 57.0}, "of_the_methods_but_Hartree–Fock": {"spread_in_%_of_r²SCAN's_distance": 1.1, "against_ZBL": "all stop the atoms closer together"}}, {"energy_eV": 10, "distance_Å": {"r²SCAN": 0.822, "LDA": 0.817, "PBE0": 0.823, "ωB97M-V": 0.819, "Hartree–Fock": 0.837, "MP2": 0.823, "CCSD(T)": 0.821, "ZBL": 0.894, "Kr–C": 0.976, "Molière": 1.055}, "formulas'_errors_in_%_of_r²SCAN's_distance": {"ZBL": 8.7, "Kr–C": 18.8, "Molière": 28.3}, "of_the_methods_but_Hartree–Fock": {"spread_in_%_of_r²SCAN's_distance": 0.8, "against_ZBL": "all stop the atoms closer together"}}, {"energy_eV": 30, "distance_Å": {"r²SCAN": 0.63, "LDA": 0.626, "PBE0": 0.63, "ωB97M-V": 0.628, "Hartree–Fock": 0.637, "MP2": 0.631, "CCSD(T)": 0.629, "ZBL": 0.614, "Kr–C": 0.667, "Molière": 0.695}, "formulas'_errors_in_%_of_r²SCAN's_distance": {"ZBL": -2.5, "Kr–C": 5.9, "Molière": 10.3}, "of_the_methods_but_Hartree–Fock": {"spread_in_%_of_r²SCAN's_distance": 0.7, "against_ZBL": "all stop the atoms farther apart"}}, {"energy_eV": 100, "distance_Å": {"r²SCAN": 0.3838, "LDA": 0.3829, "PBE0": 0.3839, "ωB97M-V": 0.3841, "Hartree–Fock": 0.3855, "MP2": 0.3839, "CCSD(T)": 0.3839, "ZBL": 0.3789, "Kr–C": 0.4044, "Molière": 0.4019}, "formulas'_errors_in_%_of_r²SCAN's_distance": {"ZBL": -1.3, "Kr–C": 5.4, "Molière": 4.7}, "of_the_methods_but_Hartree–Fock": {"spread_in_%_of_r²SCAN's_distance": 0.3, "against_ZBL": "all stop the atoms farther apart"}}, {"energy_eV": 300, "distance_Å": {"r²SCAN": 0.2196, "LDA": 0.2196, "PBE0": 0.2197, "ωB97M-V": 0.2197, "Hartree–Fock": 0.2199, "MP2": 0.2196, "CCSD(T)": 0.2196, "ZBL": 0.2222, "Kr–C": 0.2327, "Molière": 0.2274}, "formulas'_errors_in_%_of_r²SCAN's_distance": {"ZBL": 1.2, "Kr–C": 5.9, "Molière": 3.5}, "of_the_methods_but_Hartree–Fock": {"spread_in_%_of_r²SCAN's_distance": 0.0, "against_ZBL": "all stop the atoms closer together"}}, {"energy_eV": 1000, "distance_Å": {"r²SCAN": 0.1094, "LDA": 0.1094, "PBE0": 0.1094, "ωB97M-V": 0.1094, "Hartree–Fock": 0.1095, "MP2": 0.1094, "CCSD(T)": 0.1094, "ZBL": 0.1083, "Kr–C": 0.1124, "Molière": 0.1088}, "formulas'_errors_in_%_of_r²SCAN's_distance": {"ZBL": -1.0, "Kr–C": 2.7, "Molière": -0.5}, "of_the_methods_but_Hartree–Fock": {"spread_in_%_of_r²SCAN's_distance": 0.0, "against_ZBL": "all stop the atoms farther apart"}}]}, "momentum_transfer_cross_section": {"about": "The classical scattering integral of 1 − cos θ over the impact area, at that energy in the centre-of-mass frame, by our own quadrature. A calculated curve counts only where it's positive, so the pair's attraction is left out. The nuclear stopping is the energy that the moving atom loses to one at rest, integrated over the impact area, and so is that area times half its loss in a head-on collision. It's for the elements' mean masses, and leaves out electronic stopping.", "values": [{"energy_eV": 100, "area_Å²": {"r²SCAN": 0.697, "LDA": 0.691, "PBE0": 0.697, "ωB97M-V": 0.697, "Hartree–Fock": 0.706, "MP2": 0.698, "CCSD(T)": 0.697, "ZBL": 0.641, "Kr–C": 0.744, "Molière": 0.768}, "formulas'_errors_in_%_of_r²SCAN's_area": {"ZBL": -8.0, "Kr–C": 6.8, "Molière": 10.3}, "nuclear_stopping": {"H on Si": {"energy_in_the_laboratory_eV": 104, "eV_Å²": {"r²SCAN": 4.83, "ZBL": 4.44}}, "Si on H": {"energy_in_the_laboratory_eV": 2886, "eV_Å²": {"r²SCAN": 135.0, "ZBL": 124.0}}}}, {"energy_eV": 300, "area_Å²": {"r²SCAN": 0.246, "LDA": 0.246, "PBE0": 0.246, "ωB97M-V": 0.247, "Hartree–Fock": 0.248, "MP2": 0.246, "CCSD(T)": 0.246, "ZBL": 0.244, "Kr–C": 0.273, "Molière": 0.266}, "formulas'_errors_in_%_of_r²SCAN's_area": {"ZBL": -1.1, "Kr–C": 10.8, "Molière": 7.9}, "nuclear_stopping": {"H on Si": {"energy_in_the_laboratory_eV": 311, "eV_Å²": {"r²SCAN": 5.12, "ZBL": 5.06}}, "Si on H": {"energy_in_the_laboratory_eV": 8659, "eV_Å²": {"r²SCAN": 143.0, "ZBL": 141.0}}}}, {"energy_eV": 1000, "area_Å²": {"r²SCAN": 0.0682, "LDA": 0.0682, "PBE0": 0.0682, "ωB97M-V": 0.0683, "Hartree–Fock": 0.0684, "MP2": 0.0682, "CCSD(T)": 0.0682, "ZBL": 0.0677, "Kr–C": 0.0738, "Molière": 0.0701}, "formulas'_errors_in_%_of_r²SCAN's_area": {"ZBL": -0.7, "Kr–C": 8.2, "Molière": 2.8}, "nuclear_stopping": {"H on Si": {"energy_in_the_laboratory_eV": 1036, "eV_Å²": {"r²SCAN": 4.73, "ZBL": 4.69}}, "Si on H": {"energy_in_the_laboratory_eV": 28862, "eV_Å²": {"r²SCAN": 132.0, "ZBL": 131.0}}}}]}, "electronic_states": {"about": "In r²SCAN. The screening is the energy as a share of the bare nuclei's repulsion. The spin is the excess of electrons with one spin over those with the other, or 2S. Where S² is well over S(S + 1), the determinant mixes several spin states, and its spin needn't be the true ground state's. Other methods' spins are given where their lowest configuration's differs. A dipole is positive if the second atom's end is. The next configuration's energy is over the lowest's, and is given only where one that was run lies within 1 eV. It has to differ in its numbers of σ, π, δ or φ electrons, or of doubly filled orbitals.", "values": [{"distance_Å": 0.05, "screening": 0.729, "electrons": "9 σ, 6 π", "spin": 3, "S²": 3.75, "highest_filled_level_eV": -6.69, "dipole_D": 0.0, "starts_tried": 10}, {"distance_Å": 0.07, "screening": 0.658, "electrons": "9 σ, 6 π", "spin": 3, "S²": 3.75, "highest_filled_level_eV": -6.64, "dipole_D": 0.02, "starts_tried": 10}, {"distance_Å": 0.1, "screening": 0.568, "electrons": "9 σ, 6 π", "spin": 3, "S²": 3.75, "highest_filled_level_eV": -6.54, "dipole_D": 0.03, "starts_tried": 10}, {"distance_Å": 0.125, "screening": 0.503, "electrons": "9 σ, 6 π", "spin": 3, "S²": 3.75, "highest_filled_level_eV": -6.48, "dipole_D": 0.02, "starts_tried": 10}, {"distance_Å": 0.15, "screening": 0.446, "electrons": "9 σ, 6 π", "spin": 3, "S²": 3.75, "highest_filled_level_eV": -6.43, "dipole_D": 0.0, "starts_tried": 10}, {"distance_Å": 0.2, "screening": 0.355, "electrons": "9 σ, 6 π", "spin": 3, "S²": 3.75, "highest_filled_level_eV": -6.38, "dipole_D": -0.01, "starts_tried": 10}, {"distance_Å": 0.25, "screening": 0.29, "electrons": "9 σ, 6 π", "spin": 3, "S²": 3.75, "highest_filled_level_eV": -6.36, "dipole_D": 0.01, "starts_tried": 10}, {"distance_Å": 0.3, "screening": 0.243, "electrons": "9 σ, 6 π", "spin": 3, "S²": 3.75, "highest_filled_level_eV": -6.33, "dipole_D": 0.05, "starts_tried": 10}, {"distance_Å": 0.35, "screening": 0.209, "electrons": "9 σ, 6 π", "spin": 3, "S²": 3.75, "highest_filled_level_eV": -6.25, "dipole_D": 0.1, "starts_tried": 10}, {"distance_Å": 0.4, "screening": 0.182, "electrons": "9 σ, 6 π", "spin": 3, "S²": 3.75, "highest_filled_level_eV": -6.14, "dipole_D": 0.14, "next_configuration_eV": 0.91, "starts_tried": 10}, {"distance_Å": 0.45, "screening": 0.16, "electrons": "9 σ, 6 π", "spin": 3, "S²": 3.75, "highest_filled_level_eV": -5.99, "dipole_D": 0.17, "next_configuration_eV": 0.59, "starts_tried": 10}, {"distance_Å": 0.5, "screening": 0.14, "electrons": "9 σ, 6 π", "spin": 3, "S²": 3.75, "highest_filled_level_eV": -5.84, "dipole_D": 0.18, "spin_in_other_methods": {"LDA": 1, "ωB97M-V": 1, "CCSD(T)": 1}, "next_configuration_eV": 0.27, "starts_tried": 10}, {"distance_Å": 0.6, "screening": 0.104, "electrons": "10 σ, 5 π", "spin": 1, "S²": 0.76, "highest_filled_level_eV": -5.17, "dipole_D": -1.31, "spin_in_other_methods": {"Hartree–Fock": 3}, "next_configuration_eV": 0.23, "starts_tried": 9}, {"distance_Å": 0.7, "screening": 0.0719, "electrons": "10 σ, 5 π", "spin": 1, "S²": 0.76, "highest_filled_level_eV": -4.98, "dipole_D": -1.38, "next_configuration_eV": 0.54, "starts_tried": 9}, {"distance_Å": 0.8, "screening": 0.0458, "electrons": "10 σ, 5 π", "spin": 1, "S²": 0.76, "highest_filled_level_eV": -4.89, "dipole_D": -1.37, "next_configuration_eV": 0.74, "starts_tried": 9}, {"distance_Å": 0.9, "screening": 0.0252, "electrons": "10 σ, 5 π", "spin": 1, "S²": 0.76, "highest_filled_level_eV": -4.83, "dipole_D": -1.3, "next_configuration_eV": 0.88, "starts_tried": 8}, {"distance_Å": 1.0, "screening": 0.00955, "electrons": "10 σ, 5 π", "spin": 1, "S²": 0.76, "highest_filled_level_eV": -4.8, "dipole_D": -1.18, "next_configuration_eV": 0.99, "starts_tried": 8}, {"distance_Å": 1.1, "screening": -0.00214, "electrons": "10 σ, 5 π", "spin": 1, "S²": 0.76, "highest_filled_level_eV": -4.79, "dipole_D": -1.04, "starts_tried": 8}, {"distance_Å": 1.2, "screening": -0.0107, "electrons": "10 σ, 5 π", "spin": 1, "S²": 0.76, "highest_filled_level_eV": -4.78, "dipole_D": -0.86, "starts_tried": 8}]}, "convergence_with_the_basis": [{"distance_Å": 0.05, "r²SCAN_eV": {"double_zeta": 2939.7, "triple_zeta": 2938.9, "quadruple_zeta": 2938.9}, "triple_over_quadruple_in_%": 0.0}, {"distance_Å": 0.2, "r²SCAN_eV": {"double_zeta": 358.5, "triple_zeta": 358.0, "quadruple_zeta": 357.9}, "triple_over_quadruple_in_%": 0.0}, {"distance_Å": 0.6, "r²SCAN_eV": {"double_zeta": 34.98, "triple_zeta": 34.9, "quadruple_zeta": 34.88}, "triple_over_quadruple_in_%": 0.1}, {"distance_Å": 1.0, "r²SCAN_eV": {"double_zeta": 1.993, "triple_zeta": 1.925, "quadruple_zeta": 1.919}, "triple_over_quadruple_in_%": 0.3}], "against_VASP": {"about": "How close VASP's PAW files can come. These are other runs than those above: r²SCAN without spin and with Fermi smearing of 0.3 eV, for the pair and its atoms, so that both codes treat spin and occupations alike. The values are free energies. VASP had its PBE-made files, a cubic box of 11 Å and the stated cutoff. Its error is against PySCF with all electrons, and includes those of its frozen cores, its overlapping spheres, its cutoff and its box, and that of PySCF's basis. The box's reached 3.5% in tests with Cs, at 3 eV. VASP's error is given as a percentage only where the all-electron repulsion is over 3 eV. A null is a run that didn't converge or finish, as VASP's may not where its spheres overlap far.", "values": [{"distance_Å": 0.25, "all_electrons_eV": 233.5, "VASP_eV": {"H and Si at 400 eV": 164.9, "H_h_GW and Si_sv_GW at 900 eV": 338.6}, "error_in_%": {"H and Si at 400 eV": -29.4, "H_h_GW and Si_sv_GW at 900 eV": 45.0}}, {"distance_Å": 0.3, "all_electrons_eV": 163.2, "VASP_eV": {"H and Si at 400 eV": 126.0, "H_h_GW and Si_sv_GW at 900 eV": 237.3}, "error_in_%": {"H and Si at 400 eV": -22.8, "H_h_GW and Si_sv_GW at 900 eV": 45.4}}, {"distance_Å": 0.35, "all_electrons_eV": 120.2, "VASP_eV": {"H and Si at 400 eV": 98.1, "H_h_GW and Si_sv_GW at 900 eV": 169.9}, "error_in_%": {"H and Si at 400 eV": -18.4, "H_h_GW and Si_sv_GW at 900 eV": 41.4}}, {"distance_Å": 0.4, "all_electrons_eV": 91.65, "VASP_eV": {"H and Si at 400 eV": 77.07, "H_h_GW and Si_sv_GW at 900 eV": 123.5}, "error_in_%": {"H and Si at 400 eV": -15.9, "H_h_GW and Si_sv_GW at 900 eV": 34.8}}, {"distance_Å": 0.45, "all_electrons_eV": 71.28, "VASP_eV": {"H and Si at 400 eV": 60.77, "H_h_GW and Si_sv_GW at 900 eV": 90.79}, "error_in_%": {"H and Si at 400 eV": -14.7, "H_h_GW and Si_sv_GW at 900 eV": 27.4}}, {"distance_Å": 0.5, "all_electrons_eV": 55.8, "VASP_eV": {"H and Si at 400 eV": 47.9, "H_h_GW and Si_sv_GW at 900 eV": 67.31}, "error_in_%": {"H and Si at 400 eV": -14.2, "H_h_GW and Si_sv_GW at 900 eV": 20.6}}, {"distance_Å": 0.6, "all_electrons_eV": 33.86, "VASP_eV": {"H and Si at 400 eV": 29.39, "H_h_GW and Si_sv_GW at 900 eV": 37.53}, "error_in_%": {"H and Si at 400 eV": -13.2, "H_h_GW and Si_sv_GW at 900 eV": 10.8}}, {"distance_Å": 0.7, "all_electrons_eV": 19.67, "VASP_eV": {"H and Si at 400 eV": 17.35, "H_h_GW and Si_sv_GW at 900 eV": 20.73}, "error_in_%": {"H and Si at 400 eV": -11.8, "H_h_GW and Si_sv_GW at 900 eV": 5.4}}, {"distance_Å": 0.8, "all_electrons_eV": 10.49, "VASP_eV": {"H and Si at 400 eV": 9.415, "H_h_GW and Si_sv_GW at 900 eV": 10.76}, "error_in_%": {"H and Si at 400 eV": -10.2, "H_h_GW and Si_sv_GW at 900 eV": 2.6}}, {"distance_Å": 0.9, "all_electrons_eV": 4.598, "VASP_eV": {"H and Si at 400 eV": 4.166, "H_h_GW and Si_sv_GW at 900 eV": 4.667}, "error_in_%": {"H and Si at 400 eV": -9.4, "H_h_GW and Si_sv_GW at 900 eV": 1.5}}, {"distance_Å": 1.0, "all_electrons_eV": 0.866, "VASP_eV": {"H and Si at 400 eV": 0.715, "H_h_GW and Si_sv_GW at 900 eV": 0.892}}, {"distance_Å": 1.1, "all_electrons_eV": -1.459, "VASP_eV": {"H and Si at 400 eV": -1.506, "H_h_GW and Si_sv_GW at 900 eV": -1.442}}, {"distance_Å": 1.2, "all_electrons_eV": -2.862, "VASP_eV": {"H and Si at 400 eV": -2.878, "H_h_GW and Si_sv_GW at 900 eV": -2.851}}, {"distance_Å": 1.3, "all_electrons_eV": -3.662, "VASP_eV": {"H and Si at 400 eV": -3.67, "H_h_GW and Si_sv_GW at 900 eV": -3.653}}]}, "run_times": ["a free atom's levels in PySCF, in r²SCAN and then Hartree–Fock, to choose its frozen core, 2 runs (1 atoms): 2 s each on 16 vCPUs (AMD EPYC).", "all-electron runs of a free atom in PySCF: a search of its configurations in r²SCAN, and then LDA, PBE0, ωB97M-V, Hartree–Fock, MP2 and CCSD(T), 2 runs (1 atoms): 9 to 12 s each on 16 vCPUs (AMD EPYC).", "all-electron runs of the pair at each distance in PySCF: a search of its configurations in r²SCAN, and then LDA, PBE0, ωB97M-V, Hartree–Fock, MP2 and CCSD(T) (2 atoms): 197 s on 16 vCPUs (AMD EPYC).", "a search of the pair's configurations, in all-electron Hartree–Fock in PySCF (2 atoms): 19 s on 16 vCPUs (Intel Xeon).", "a wider search of the pair's configurations, in all-electron r²SCAN in PySCF (2 atoms): 30 s on 16 vCPUs (AMD EPYC).", "all-electron r²SCAN single points without spin in PySCF, of the pair and its atoms (2 atoms): 19 s on 16 vCPUs (Intel Xeon)."]}